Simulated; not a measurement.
{"formula": "Sc3RhGa2AlGe2", "space_group": "Amm2", "property": "orbital make-up of the electronic states", "method": {"name": "r²SCAN, with Löwdin's projections of the states", "program": "our DFT code", "known_error": "In our tests on 61 crystals, our DFT code and VASP agreed within 0.05 eV on a centre and 1 point on a share nine times in ten, but another choice of orbitals often changes a share by 10 to 60% of itself, and typically moves a centre by 0.1 eV, or by 0.3 for an early metal's d and 0.7 for a metal's p."}, "notes": ["Our DFT code projects the states on free atoms' orbitals, made orthogonal by Löwdin's method, and our own script averages over energy, so counts and shares are approximate.", "A shell's centre is the mean energy of the middle 80% of its filled states, over all its element's atoms, and its marks are the means around their 10% and 90% points. Its count includes its share of the bonds, so a formally empty shell has one too.", "Energies are from the Fermi level, and states are counted down to −12 eV, or −17 for Sc 3d, Ga 4s, Ga 4p, Al 3p, Ge 4s and Ge 4p. A shell may have gaps between its marks, so its centre is a mean and needn't be a level. Weight in a distant band can pull a mark far out, and the centre too.", "Densities of states are of both spins, and are converged to about 5%, except beside narrow peaks and in dips. Those at the Fermi level are averaged over about 0.1 eV, so beside a steep edge they take in its tail.", "The rest of the states lies in shells that aren't named, such as most elements' outer s, or in no orbital, as between the atoms. Most metals' empty p shells aren't projected on, so their neighbours' counts and shares take in part of that weight.", "The d shell of Sc is wide enough to take in part of the neighbours' states, so its weight in the filled states and at the Fermi level can be too high."], "structure": {"cell": {"a": 4.055, "b": 11.561, "c": 6.616}, "sites": [["Sc", "2a", 0, 0, 0], ["Sc", "4d", 0, 0.2076, 0.3804], ["Rh", "2a", 0, 0, 0.5831], ["Ga", "4e", 0.5, 0.1211, 0.7045], ["Al", "2b", 0.5, 0, 0.3532], ["Ge", "4e", 0.5, 0.1649, 0.0879]], "relaxed_in": "r²SCAN", "starting_structure": "a calculated one from the Open Quantum Materials Database"}, "values": {"filled_shells": {"Sc 3d": {"electrons_per_atom": 1.9, "centre_eV": -2.41, "lower_mark_eV": -6.5, "upper_mark_eV": -0.4}, "Rh 4d": {"electrons_per_atom": 8.4, "centre_eV": -3.25, "lower_mark_eV": -4.8, "upper_mark_eV": -2.0}, "Ga 4s": {"electrons_per_atom": 1.0, "centre_eV": -7.53, "lower_mark_eV": -10.8, "upper_mark_eV": -3.0}, "Ga 4p": {"electrons_per_atom": 2.3, "centre_eV": -4.02, "lower_mark_eV": -9.1, "upper_mark_eV": -1.2}, "Al 3p": {"electrons_per_atom": 2.2, "centre_eV": -4.14, "lower_mark_eV": -9.4, "upper_mark_eV": -1.2}, "Ge 4s": {"electrons_per_atom": 1.3, "centre_eV": -9.52, "lower_mark_eV": -11.2, "upper_mark_eV": -4.9}, "Ge 4p": {"electrons_per_atom": 3.2, "centre_eV": -3.54, "lower_mark_eV": -7.0, "upper_mark_eV": -1.7}}, "states_at_the_fermi_level_per_eV_per_atom": 0.28, "mean_states_per_eV_per_atom_in_ranges_from_the_fermi_level": {"−1.5 to 0 eV": 0.33, "−0.3 to 0 eV": 0.25, "0 to 0.3 eV": 0.36, "0 to 1.5 eV": 0.63}, "shares_at_the_fermi_level_percent": {"Sc 3d": 63, "Ga 4p": 11, "Rh 4d": 9, "Ge 4p": 5, "Al 3p": 5, "Ga 4s": 1, "Ge 4s": 1, "the rest": 5}, "states_at_the_fermi_level_per_eV_per_atom_of_its_element": {"Sc 3d": 0.53, "Rh 4d": 0.22, "Ga 4s": 0.012, "Ga 4p": 0.14, "Al 3p": 0.12, "Ge 4s": 0.011, "Ge 4p": 0.066}}, "ground_state": {"method": "r²SCAN", "program": "our DFT code", "energy_above_hull_meV_per_atom": 0, "magnetic_order": "none"}, "notes_on_the_results": {"notes": ["Within 1.5 eV of the Fermi level the density of states, per eV and atom and averaged over about 0.1 eV, is highest (0.93) at +1.10 eV. Within 1.5 eV of the Fermi level it is lowest (0.17) at −0.65 eV."]}, "run_times": {"this_property": ["Our DFT code, r²SCAN single point with density of states (9 atoms, 324 k-points, 2,304-point k-mesh for the density of states): 45 s on 16 vCPUs (AMD EPYC)."]}}